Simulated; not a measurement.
{"formula": "RaVF6", "space_group": "C2/m", "property": "electric field gradients and quadrupole couplings", "method": {"name": "r²SCAN+U (U = 1 eV on V)", "program": "dft", "known_error": "In our tests on 74 crystals, none a known magnet or with a U, 83 quadrupole couplings lay typically 10% from the measured ones, but small ones can be far off, and in four salts with nearly degenerate d orbitals Fe's Mössbauer splittings were mostly 1.6 to 3 times too large."}, "notes": ["The gradients are for atoms at rest. Vzz is the tensor's principal value of largest size. A coupling is the size of eQVzz/h, for the isotope's tabulated quadrupole moment Q (Stone, IAEA, INDC(NDS)-0833, 2021). A site's number counts its element's sites in the structure's order.", "We haven't compared a gradient at Ra with measurement, so the known error doesn't cover it.", "The gradients are those of the magnetic state, whose order, uneven filling of the orbitals or slight distortion can give a site a gradient or an asymmetry that the structure's symmetry forbids. Where it makes a site's atoms differ, the largest is given. An NQR line leaves out the hyperfine field of that order, which would split it.", "The values leave out spin–orbit coupling.", "The remaining notes are on the crystal's structure and ground state.", "Nearly all the compounds of Ra from which the hull is built are copies of like elements' compounds, so a missing competing phase is likelier than usual.", "In our tests on five chlorides and bromides, the gap in r²SCAN with a U was up to 1.5 eV too narrow. We have tested no fluoride, whose gap may be several eV too narrow.", "r²SCAN+U can choose the wrong magnetic order, or give one to a crystal that really has none.", "A U can give moments to a compound with one d electron that really has none, as it does the metal SrVO₃, and VO₂, whose ions really pair.", "With a U, an order of the d orbitals can distort a crystal far more than it really does."], "caution": "The crystal's structure or ground state is in some doubt; see the notes after the results.", "structure": {"cell": {"a": 6.563, "b": 7.573, "c": 4.913, "beta": 102.5}, "sites": [["Ra", "2a", 0, 0, 0], ["V", "2d", 0, 0.5, 0.5], ["F", "4i", 0.2338, 0, 0.5776], ["F", "8j", 0.0918, 0.3286, 0.7628]], "relaxed_in": "r²SCAN+U (U = 1 eV on V)", "starting_structure": "a calculated one, made by putting other elements into a structure from the Materials Project or the Crystallography Open Database, with its cell estimated from like compounds, by learned potentials and a fit to DFT's volumes"}, "values": {"sites": {"Ra": {"Vzz_1e21_V_per_m2": 9.26, "asymmetry": 0.79}, "V": {"Vzz_1e21_V_per_m2": 11.7, "asymmetry": 0.38, "Vzz_axis": "along b", "isotope": "51V", "quadrupole_coupling_size_MHz": 14.7, "highest_NQR_line_MHz": 3.1}, "F1": {"Vzz_1e21_V_per_m2": 7.51, "asymmetry": 0.19}, "F2": {"Vzz_1e21_V_per_m2": 6.95, "asymmetry": 0.44}}}, "ground_state": {"method": "r²SCAN+U", "program": "dft", "energy_above_hull_meV_per_atom": 0, "magnetic_order": "ferromagnetic", "kind_of_order_is_decided_in_this_method": false}, "notes_on_the_results": {"notes": ["By Löwdin's projections, V's d orbitals hold 2.92 electrons, and dxy + dx²−y² − (dxz + dyz)/2 − dz² is +0.69, with z along the axis of Vzz. These counts move charge from anions to cations, so they compare only between sites with like neighbours, and to about 0.03 electron. A positive imbalance makes Vzz more positive, but uneven p orbitals, which aren't counted, often outweigh it.", "The remaining notes are on the crystal's structure and ground state.", "The crystal's structure is within 0.1 Å of space group R-3m.", "The crystal's relaxation began in space group R-3m with 8 atoms in the primitive cell, and didn't keep that symmetry.", "The magnetic order is undecided, since the lowest states are too close to rank with confidence.", "The gap depends on the order: in r²SCAN+U and on the same k-points, another state, with opposed spins and no net moment, has a gap that is 0.09 eV wider.", "The electrons with a U may settle in several states, and this is the lowest that a search found in this cell."]}, "run_times": {"this_property": ["r²SCAN+U single point with electric field gradients (8 atoms, 320 k-points, spin-polarised): 19 s on 16 vCPUs (Intel Xeon).", "r²SCAN+U single point (8 atoms, 320 k-points, spin-polarised): 23 s on 16 vCPUs (Intel Xeon).", "Together these used 11 vCPU-minutes."]}}